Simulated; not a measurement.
{"formula": "Pd3Ag2Sb2", "space_group": "R-3m", "property": "electric field gradients and quadrupole couplings", "method": {"name": "r²SCAN", "program": "our DFT code", "known_error": "In our tests on 74 crystals, 83 quadrupole couplings of various elements lay typically 10% from the measured ones, and within 25% four times in five, though small ones can be far off."}, "notes": ["The gradients are for atoms at rest. Vzz is the tensor's principal value of largest size. A coupling is the size of eQVzz/h, for the isotope's tabulated quadrupole moment Q (Stone, IAEA, INDC(NDS)-0833, 2021). A site's number counts its element's sites in the structure's order.", "Spin–orbit coupling is left out, which can move the gradients at and beside Sb. In our tests it moved some heavy elements' by next to nothing, and Bi's in Bi₂Se₃ by over half."], "caution": "Some of these results are doubtful; see the notes after them.", "structure": {"cell": {"a": 4.594, "c": 20.971}, "sites": [["Pd", "3a", 0, 0, 0], ["Pd", "6c", 0, 0, 0.2735], ["Ag", "6c", 0, 0, 0.1383], ["Sb", "6c", 0, 0, 0.404]], "relaxed_in": "r²SCAN", "starting_structure": "a calculated one from the Alexandria database"}, "values": {"sites": {"Pd1": {"Vzz_1e21_V_per_m2": null}, "Pd2": {"Vzz_1e21_V_per_m2": 1.59, "asymmetry": 0.0, "isotope": "105Pd", "quadrupole_coupling_size_MHz": 25.4, "highest_NQR_line_MHz": 7.61}, "Ag": {"Vzz_1e21_V_per_m2": -4.24, "asymmetry": 0.0}, "Sb": {"Vzz_1e21_V_per_m2": 8.4, "asymmetry": 0.0, "Vzz_axis": "along c (towards a neighbouring Pd)", "isotope": "121Sb", "quadrupole_coupling_size_MHz": 110, "highest_NQR_line_MHz": 33.1}}}, "ground_state": {"method": "r²SCAN", "program": "our DFT code", "energy_above_hull_meV_per_atom": 56, "magnetic_order": "none"}, "notes_on_the_results": {"notes": ["In 10²¹ V/m², Vzz comes out as −0.03 (asymmetry 0.00) at Pd1. That isn't given as a value, since it changes much with the k-points.", "By Löwdin's projections, Sb's p orbital along the axis of Vzz holds 1.11 electrons, and the two across it 1.18 each on average. These counts move charge from anions to cations, so they compare only between sites with like neighbours, and to about 0.03 electron. In our tests an imbalance of under 0.2 electron followed the gradient poorly.", "The gradient at Pd2 is what is left of large parts that cancel. In our repeats of gradients over 0.3 × 10²¹ V/m² that passed our other checks, our DFT code's and VASP's sizes differed by over a quarter at 3 of 36 sites of Pd and 12 of 55 of Pt.", "At Pd2 and Ag, a coarser mesh of k-points may change the gradient by up to a quarter, or by 0.04 × 10²¹ V/m² where it is small."]}, "run_times": {"this_property": ["Our DFT code, r²SCAN single point with electric field gradients (7 atoms, 4,000 k-points): 15 s on 16 vCPUs (AMD EPYC).", "Our DFT code, r²SCAN single point with electric field gradients (7 atoms, 1,568 k-points): 23 s on 4 vCPUs (AMD EPYC).", "Our DFT code, r²SCAN single point (7 atoms, 864 k-points): 24 s on 4 vCPUs (AMD EPYC).", "Together these used 7.1 vCPU-minutes."]}}